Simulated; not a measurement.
{"property": "core-level binding energies and their shifts (XPS)", "surface": "α-cristobalite SiO₂(101) with 4.9 single silanols per nm²", "species": "PhSH (benzenethiol), adsorbed whole. No atom of it is within bonding distance of the surface. It accepts 1 hydrogen bond.", "structure_from": "r²SCAN+rVV10 in our DFT code relaxed it, after a search with a learned potential. It's the lowest structure found in which the adsorbate stays whole, and its reactions, which may lead lower, weren't searched for. In that functional it lies at -0.72 eV from the clean slab and the free adsorbate.", "series": ["Core levels after adsorption of H2S and the thiols, RSH, on α-cristobalite SiO₂(101) with 4.9 single silanols per nm², changing the group R", "Core levels after adsorption of substituted benzenes on α-cristobalite SiO₂(101) with 4.9 single silanols per nm², changing the substituent", "Core levels after adsorption of PhSH on hydroxylated crystalline oxides, changing the oxide", "Core levels after adsorption of PhSH on the metals, nitrides and oxides that meet in selective deposition, changing the surface"], "slab": "The slab was cut from the bulk crystal, with two sheets of tetrahedra. Its lowest layers are held at the bulk's places, and their cut bonds are capped with H. Its top was annealed with the learned potential PET-MAD-S 1.6, and r²SCAN+rVV10 then chose among several forms. Here its cell has 64 O, 32 Si, 22 H, S and 6 C in all, on 1.63 nm², which makes 0.61 of the added species per nm².", "definition": "A binding energy is the energy that takes one electron out of that atom's core shell, with the other electrons relaxed and the nuclei held, as in the main line of an X-ray photoelectron spectrum (XPS). It counts from the clean face's vacuum level, with the substrate's own lines held where they are on the clean face, as spectra are aligned in practice. A measured spectrum counts from the sample's Fermi level, and so lies several eV lower, so it's the distances between the lines here, the substrate's included, that compare with one. A shift is this line less the other, so that a positive one is a higher binding energy. Its initial-state part is the change in the depth of the shell's Kohn–Sham level without a hole, and its final-state part is the rest, which is negative where the hole is better screened. Satellites, multiplets and vibrations are left out.", "method": "Plane-wave PAW DFT in VASP 6.6.1, in r²SCAN, HSE06 and PBEsol, all on that one structure, with a cutoff of 450 eV, real-space projectors, Gaussian smearing of 0.05 eV, the Γ point, and the Coulomb kernel cut off across the vacuum. The PAW files are O, Si_GW, H, S_GW and C. Each energy is the difference of two self-consistent total energies, with and without the hole (ΔSCF). The hole is spherical and has no spin, and the rest of the core is frozen. The runs have no spin. The electron leaves the slab. Our own classical correction turns the thin slab, with a hole in every cell, into a thick solid with one hole. It treats the hole as a charge in a layered dielectric (after Komsa and Pasquarello, Phys. Rev. Lett. 110, 095505, 2013), whose permittivity is the slab's own answer to a field in r²SCAN. With a hole the bands' fillings are held, with few or no empty bands, so VASP's warnings of too few bands and of their order are expected. The energy is minimised until a step gains under 3 meV, or for at most 16 steps (twice, if those still gain over 30), in PBEsol from the ground state's orbitals, and then in each other functional from the last one's. That aims at the state which grows out of the ground state, though where the hole pulls an empty level down, electrons can drift into it. Charges are Bader's, from critic2, and count the hole's own. They're only a rough guide to a shift, since a hole makes its atom's basin swell, and the border between two atoms of one element moves easily. So a species' gain of Bader electrons overstates what the hole draws from the slab, most of all where its atom is bonded to the surface. A bond here is a distance within about 0.4 Å of the sum of two covalent radii.", "scale": "The calculation gives only differences, so each functional is made to match one measured line of each element, which no shift depends on: S 2p3/2 at 170.2 eV in H2S gas (as given by Jolly, 1980); C 1s at 290.84 eV in CH4 gas (as given by Wang and Chong, 2025); O 1s at 539.9 eV in H2O gas (as given by Ozaki et al., 2016); Si 2p3/2 at 107.1 eV in SiH4 gas (our estimate from the 107.3 eV that Ozaki et al., 2016 give for Si 2p, which we take for the doublet's centre).", "known_errors": "Our lab check was on OH, water and small molecules on oxides, half of them on TiO₂. r²SCAN missed 14 measured shifts between two lines of one element in one sample by 0.30 eV on average, or 11% of their mean size (HSE06 by 0.31 eV and PBEsol by 0.29 eV), and by 1.1 at most, and had the right sign in 14 of the 14 of 0.2 eV or more. It missed 4 distances between lines of unlike elements by 0.34 eV on average, or 0.16% (HSE06 by 0.26 eV and PBEsol by 0.53 eV), and by 0.5 at most. That met our own marks. It had no case like this one, with such a species on this sort of substrate, so these values' errors may be larger. On the molecules by which we chose the PAW files, r²SCAN's shifts differed on average from those of all-electron PySCF, whose whole core relaxes, by 0.29 eV for S (6%; 6 molecules; 0.05 eV in the final-state part alone), 0.05 eV for C (1%; 10 molecules; 0.03 eV in the final-state part alone), 0.03 eV for O (2%; 8 molecules; 0.05 eV in the final-state part alone) and 0.18 eV for Si (7%; 6 molecules; 0.11 eV in the final-state part alone). In tests on a few insulators and semiconductors, a line moved by 0.03 eV on average and 0.16 at most with the holes twice as far apart, at the same coverage (21 holes, in PBEsol); by 0.03 eV on average and 0.10 at most with a thicker slab (9 holes, in PBEsol); by 0.01 eV on average and 0.08 at most with a finer k-mesh (15 holes, in PBEsol); by 0.03 eV on average and 0.13 at most with a cutoff of 600 eV and exact projectors (9 holes, in r²SCAN). Between our thin slabs of one compound, the distance of the substrate's own lines from each other varies by up to about 0.4 eV (0.7 in SrTiO₃). No shift of a surface species from a free molecule was checked against measurements, and such a one also has the error of the face's vacuum level. The lines are for this coverage, and include the field of the species in the other cells. In three PBEsol tests outside metals, a quarter of the coverage moved a line by 0.14 to 0.37 eV, or 14 to 27% of the species' change to the vacuum level. A line also depends on its structure: bonds 0.02 Å shorter moved one molecule's Hf 4f by 0.22 eV.", "substrate": {"about": "Its own lines are of a hole on one atom near the clean slab's middle, which is only 4 Å under its outermost atoms, moved by their initial-state shifts to the mean of that element's atoms there.", "binding_energy_eV": {"Si 2p3/2": {"r²SCAN": 108.64, "HSE06": 108.69, "PBEsol": 108.4}, "O 1s": {"r²SCAN": 537.97, "HSE06": 537.95, "PBEsol": 537.94}}, "electronic_permittivity_in_the_slab's_middle_in_r²SCAN": 2.2, "change_of_the_vacuum_level_from_the_clean_face's_in_r²SCAN_eV": -0.15}, "lines": [{"line": "S 2p3/2", "atom": "S1", "which_is": "S in PhSH (which has no bond to the surface), bonded to H and C", "atoms_like_it_with_itself": 1, "bond_lengths_ang": {"H": [1.35], "C": [1.76]}, "hydrogen_bonds": ["accepted from O, 2.53 Å from the H"], "height_over_the_clean_face's_outermost_heavy_atom_ang": 2.2, "binding_energy_eV": {"r²SCAN": 169.23, "HSE06": 169.26, "PBEsol": 169.23}, "shifts": [{"from": "free PhSH's S bonded to H and C", "eV": {"r²SCAN": -0.17, "HSE06": -0.17, "PBEsol": -0.21}, "initial-state_part_in_r²SCAN_eV": 0.52, "final-state_part_in_r²SCAN_eV": -0.69}], "in_r²SCAN": {"bader_charge_without_and_with_the_hole_e": [0.07, -0.01], "species'_gain_of_bader_electrons_with_the_hole": 0.08, "correction_for_the_hole's_images_already_included_eV": 2.26}}, {"line": "C 1s", "atom": "C2", "which_is": "C in PhSH (which has no bond to the surface), bonded to 2 C and S", "atoms_like_it_with_itself": 1, "bond_lengths_ang": {"C": [1.4, 1.4], "S": [1.76]}, "height_over_the_clean_face's_outermost_heavy_atom_ang": 2.1, "binding_energy_eV": {"r²SCAN": 291.15, "HSE06": 291.21, "PBEsol": 291.22}, "shifts": [{"from": "free PhSH's C bonded to 2 C and S", "eV": {"r²SCAN": 0.01, "HSE06": 0.0, "PBEsol": -0.03}, "initial-state_part_in_r²SCAN_eV": 0.64, "final-state_part_in_r²SCAN_eV": -0.63}], "in_r²SCAN": {"bader_charge_without_and_with_the_hole_e": [-0.21, -1.26], "species'_gain_of_bader_electrons_with_the_hole": 0.07, "correction_for_the_hole's_images_already_included_eV": 2.26}}, {"line": "C 1s", "atom": "C3", "which_is": "C in PhSH (which has no bond to the surface), bonded to H and 2 C", "atoms_like_it_with_itself": 5, "bond_lengths_ang": {"H": [1.08], "C": [1.39, 1.4]}, "height_over_the_clean_face's_outermost_heavy_atom_ang": 1.4, "binding_energy_eV": {"r²SCAN": 290.17, "HSE06": 290.22, "PBEsol": 290.21}, "shifts": [{"from": "free PhSH's C bonded to H and 2 C (the mean of 5 such atoms, at 290.27 eV in r²SCAN, which lie from 290.09 to 290.37)", "eV": {"r²SCAN": -0.1, "HSE06": -0.1, "PBEsol": -0.13}, "initial-state_part_in_r²SCAN_eV": 0.61, "final-state_part_in_r²SCAN_eV": -0.71}], "in_r²SCAN": {"bader_charge_without_and_with_the_hole_e": [-0.01, -1.22], "species'_gain_of_bader_electrons_with_the_hole": 0.07, "range_of_the_like_atoms'_initial-state_shifts_from_this_one_eV": [-0.2, 0.1], "correction_for_the_hole's_images_already_included_eV": 2.24}}], "agreement_of_the_functionals": {"shifts_whose_sign_they_agree_on": 1, "shifts_whose_sign_they_disagree_on": 0, "other_shifts_within_0.1_eV_of_zero_in_one_or_more": 2, "their_mean_span": "0.03 eV, where the shifts are nearly zero"}, "structure": {"about": "In Å, with z along the outward normal. The atoms with lines are numbered, and the rest of the species and the slab's nearest atoms follow.", "cell_ang": [[12.857, 0.0, 0.0], [-2.052, 12.692, 0.0], [0.0, 0.0, 22.0]], "atoms": ["S1 0.00 0.00 0.00", "C2 -1.76 0.01 -0.15", "C3 -2.46 -1.00 -0.81", "C -3.84 -0.90 -0.95", "C -4.54 0.19 -0.43", "C -3.84 1.18 0.25", "C -2.45 1.10 0.39", "H 0.25 -0.99 -0.87", "H -1.94 -1.85 -1.22", "H -4.38 -1.67 -1.48", "H -5.61 0.26 -0.56", "H -4.36 2.03 0.67", "H -1.91 1.88 0.91", "H -2.18 1.41 -1.82", "O 1.81 -1.59 -2.47", "H 1.01 1.53 -1.74", "O -2.37 -2.77 -3.55", "H 2.69 -1.34 -2.17", "O -4.95 -2.90 -3.99", "O -3.97 -4.46 -2.20", "O 6.80 0.41 -3.54", "O 5.25 -1.32 -2.19", "Si -3.64 -3.77 -3.64", "O -1.93 1.84 -2.65", "H 5.40 -2.27 -2.16", "O -1.23 -0.39 -4.01", "Si -1.33 -1.94 -4.48", "O 1.76 2.06 -2.06"]}, "run_times": ["the ground state of a slab in VASP, in PBEsol and then r²SCAN and then HSE06, with its answer to a field (125 atoms): 1,376 s on 16 vCPUs (AMD EPYC).", "a core hole of a slab in VASP, in PBEsol and then r²SCAN and then HSE06, 3 runs (125 atoms): 616 to 937 s each on 16 vCPUs (AMD EPYC, Intel Xeon)."]}